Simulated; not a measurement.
{"formula": "Y11Mg9Co4", "space_group": "Cmmm", "property": "electric field gradients and quadrupole couplings", "method": {"name": "r²SCAN", "program": "dft", "known_error": "These runs use the DFT code's usual PAW data, as the ground state did."}, "notes": ["The gradients are for atoms at rest. Vzz is the tensor's principal value of largest size. A coupling is the size of eQVzz/h, for the isotope's tabulated quadrupole moment Q (Stone, IAEA, INDC(NDS)-0833, 2021). A site's number counts its element's sites in the structure's order.", "The gradients are those of the magnetic state, whose order, uneven filling of the orbitals or slight distortion can give a site a gradient or an asymmetry that the structure's symmetry forbids. Where it makes a site's atoms differ, the largest is given. An NQR line leaves out the hyperfine field of that order, which would split it.", "The remaining notes are on the crystal's structure and ground state.", "r²SCAN puts the magnetic metals Cr, Fe and Co too low in energy beside many of their compounds, so one that has been made can seem unstable, most of all where that element is among its competing phases.", "r²SCAN can give a metal moments that are too large, or that the real one lacks, and can choose the wrong order."], "caution": "Some of these results are doubtful; see the notes after them.", "values": {"sites": {"Y1": {"Vzz_1e21_V_per_m2": -3.53, "asymmetry": 0.83}, "Y2": {"Vzz_1e21_V_per_m2": 4.81, "asymmetry": 0.2}, "Y3": {"Vzz_1e21_V_per_m2": -1.39, "asymmetry": 0.91}, "Y4": {"Vzz_1e21_V_per_m2": 3.88, "asymmetry": 0.14}, "Y5": {"Vzz_1e21_V_per_m2": 3.45, "asymmetry": 0.73}, "Mg1": {"Vzz_1e21_V_per_m2": 2.39, "asymmetry": 0.1, "isotope": "25Mg", "quadrupole_coupling_size_MHz": 11.5, "highest_NQR_line_MHz": 3.44}, "Mg2": {"Vzz_1e21_V_per_m2": -0.48, "asymmetry": 0.52, "isotope": "25Mg", "quadrupole_coupling_size_MHz": 2.29, "highest_NQR_line_MHz": 0.655}, "Mg3": {"Vzz_1e21_V_per_m2": -0.3, "asymmetry": 0.02, "isotope": "25Mg", "quadrupole_coupling_size_MHz": 1.46, "highest_NQR_line_MHz": 0.439}, "Co": {"Vzz_1e21_V_per_m2": 1.84, "asymmetry": 0.45, "Vzz_axis": "along c", "isotope": "59Co", "quadrupole_coupling_size_MHz": 18.7, "highest_NQR_line_MHz": 3.93}}}, "structure": {"cell": {"a": 14.651, "b": 22.103, "c": 3.678}, "sites": [["Y", "2a", 0, 0, 0], ["Y", "4g", 0.3023, 0, 0], ["Y", "4i", 0, 0.1582, 0], ["Y", "4i", 0, 0.3644, 0], ["Y", "8p", 0.2422, 0.3374, 0], ["Mg", "2c", 0.5, 0, 0.5], ["Mg", "8q", 0.1104, 0.255, 0.5], ["Mg", "8q", 0.1436, 0.0727, 0.5], ["Co", "8q", 0.1363, 0.4077, 0.5]], "relaxed_in": "r²SCAN", "starting_structure": "a calculated one from the Alexandria database"}, "ground_state": {"method": "r²SCAN", "program": "dft", "energy_above_hull_meV_per_atom": 19, "magnetic_order": "antiferromagnetic", "kind_of_order_is_decided_in_this_method": false}, "notes_on_the_results": {"notes": ["At Co, a coarser mesh of k-points changes the gradient by 6%.", "At Y1, Y2, Y3, Y4, Y5, Mg1, Mg2 and Mg3, a coarser mesh of k-points may change the gradient by up to a quarter, or by 0.04 × 10²¹ V/m² where it is small.", "Where the asymmetry is near 1, Vzz's sign and axis say little.", "The remaining notes are on the crystal's structure and ground state.", "The magnetic order is undecided, since the lowest states are too close to rank with confidence."]}, "run_times": {"this_property": ["r²SCAN single point with electric field gradients (48 atoms, 84 k-points, spin-polarised): 3.4 min on 16 vCPUs (Intel Xeon).", "r²SCAN single point with electric field gradients on a coarser k-mesh as a check (48 atoms, 48 k-points, spin-polarised): 4.7 min on 16 vCPUs (Intel Xeon).", "Together these used 2.2 vCPU-hours."]}}